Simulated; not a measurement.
{"formula": "LiMnO4", "space_group": "Cmcm", "property": "lattice thermal conductivity", "of": {"temperature_K": 300}, "method": {"name": "the phonons' Boltzmann equation with three-phonon, four-phonon and isotope scattering, and wave-like tunnelling between branches, on forces from r²SCAN", "program": "The DFT code, phono3py 4.13 and FourPhonon 1.3, with our own scripts for the force constants", "known_error": "In our test of r²SCAN near 300 K on 7 crystals with such strongly damped phonons, it was typically a factor of 1.4 from the measured value, and mostly too low."}, "notes": ["The conductivity is a mean over directions, for the perfect lattice as it is at 0 K, whether or not that survives to this temperature.", "The force constants were fitted to the forces in 118 randomly displaced supercells, with Born charges found by perturbation theory with r²SCAN.", "The strongest bonds set the cubic forces' share, which says little of a loosely held atom.", "The carriers' medians are weighted by the heat that each mode carries, and that of the free path needn't be the product of the other two. These medians follow whichever modes still carry the heat, so more scattering can raise them.", "Branches are counted from the lowest at each wavevector.", "The phonons' mesh has 630 wavevectors, and a listed mode's share of the heat is that of all its equivalent wavevectors together. The modes nearest Γ also stand for the longer waves that the mesh misses, so their shares, and those of the lowest frequencies, depend on the mesh. The four-phonon rates are sampled at random, so the lifetime and share of a mode that is scattered mostly that way can be far off.", "Tunnelling between branches is in the conductivity, and is left out of the shares of the heat and of the medians.", "An element's sites are numbered in the order in which the structure lists them.", "Wavevectors q are in the reciprocal axes of the conventional cell.", "The remaining notes are on the crystal's structure and ground state.", "The gap in r²SCAN is typically 20 to 30% too narrow, by our tests."], "caution": "Some of these results are doubtful; see the notes after them.", "structure": {"cell": {"a": 5.464, "b": 8.282, "c": 6.301}, "sites": [["Li", "4a", 0, 0, 0], ["Mn", "4c", 0, 0.3581, 0.25], ["O", "8f", 0, 0.2484, 0.0447], ["O", "8g", 0.2409, 0.4702, 0.25]], "relaxed_in": "r²SCAN", "starting_structure": "a measured one from the Crystallography Open Database"}, "values": {"conductivity_W_per_m_K": 1.7, "conductivity_by_axis_W_per_m_K": {"a": 2.4, "b": 1.6, "c": 1.2}, "isotopically_pure_conductivity_W_per_m_K": 1.7, "conductivity_in_100_nm_grains_W_per_m_K": 1.6, "conductivity_by_axis_within_one_100_nm_grain_W_per_m_K": {"a": 2.2, "b": 1.4, "c": 1.1}, "frequency_below_which_heat_is_carried_in_100_nm_grains_cm-1": {"50%": 74, "90%": 146}, "percent_of_heat_by_the_lowest_three_branches_in_100_nm_grains": 69, "lattice_thermal_diffusivity_mm2_per_s": 0.7, "isochoric_heat_capacity_MJ_per_m3_K": 2.5, "heat_carriers": {"median_free_path_nm": 6.3, "median_speed_km_per_s": 2.4, "median_lifetime_ps": 2.7, "percent_of_heat_capacity_that_carries_half_the_heat": 2.0}, "frequency_below_which_heat_is_carried_cm-1": {"50%": 69, "90%": 140}, "percent_of_heat_by_frequency_cm-1": {"0 to 40": 22, "40 to 60": 20, "60 to 80": 19, "80 to 100": 14, "100 to 120": 10, "120 to 140": 4, "140 to 160": 3, "160 to 180": 2, "180 to 200": 0, "over 200": 5}, "percent_of_heat_by_branch": {"1": 21, "2": 22, "3": 29, "4": 7, "5": 6, "6": 4, "7 to 36": 12}, "modes_that_carry_the_most_heat": [{"branch": 3, "at": "q = (1/9, 0, 0)", "equivalent_wavevectors": 2, "frequency_cm-1": 39, "speed_km_per_s": 5.5, "lifetime_ps": 12, "percent_of_heat": 3.6}, {"branch": 3, "at": "q = (1/9, 1/5, 0)", "equivalent_wavevectors": 4, "frequency_cm-1": 50, "speed_km_per_s": 4.7, "lifetime_ps": 6.0, "percent_of_heat": 2.7}, {"branch": 3, "at": "q = (0, 0, 1/7)", "equivalent_wavevectors": 2, "frequency_cm-1": 28, "speed_km_per_s": 3.6, "lifetime_ps": 16, "percent_of_heat": 2.4}, {"branch": 1, "at": "q = (1/9, 0, 1/7)", "equivalent_wavevectors": 4, "frequency_cm-1": 27, "speed_km_per_s": 2.5, "lifetime_ps": 19, "percent_of_heat": 2.3}, {"branch": 3, "at": "q = (0, 1/5, 0)", "equivalent_wavevectors": 2, "frequency_cm-1": 37, "speed_km_per_s": 4.5, "lifetime_ps": 8.0, "percent_of_heat": 2.0}, {"branch": 3, "at": "q = (1/9, 1/5, 1/7)", "equivalent_wavevectors": 8, "frequency_cm-1": 59, "speed_km_per_s": 4.3, "lifetime_ps": 2.8, "percent_of_heat": 1.8}, {"branch": 3, "at": "q = (0, 1/5, 1/7)", "equivalent_wavevectors": 4, "frequency_cm-1": 47, "speed_km_per_s": 4.0, "lifetime_ps": 4.9, "percent_of_heat": 1.6}, {"branch": 2, "at": "q = (1/9, 1/5, 0)", "equivalent_wavevectors": 4, "frequency_cm-1": 32, "speed_km_per_s": 2.9, "lifetime_ps": 7.4, "percent_of_heat": 1.3}], "heat_capacity_weighted_anharmonic_linewidth_percent_of_frequency": 7.8, "that_linewidth_without_four_phonon_scattering_percent": 4.5, "cubic_forces_at_classical_thermal_displacements_percent_of_harmonic": 14, "four_phonon_percent_of_heat_carrying_phonons_scattering": 24, "tunnelling_percent_of_conductivity": 16}, "ground_state": {"method": "r²SCAN", "program": "dft", "energy_above_hull_meV_per_atom": 146, "magnetic_order": "none"}, "notes_on_the_results": {"notes": ["The conductivity would be 58% higher without four-phonon scattering, and unchanged in the relaxation-time approximation. The rise without four-phonon scattering is more than those collisions' share suggests, partly since it rests on modes with little other scattering, which are sampled coarsely.", "Our own correction for the longest sound waves, which phono3py's mesh samples poorly, gives 9% of the conductivity.", "The grains' walls are taken to scatter every phonon. The conductivity in grains includes 0.28 W/(m K) of tunnelling, which was calculated again with the walls' scattering added to the modes' widths. The values by axis within one grain include tunnelling.", "Tunnelling isn't calculated again for the mean values without four-phonon scattering and with one isotope of each element, but is held at 0.27 W/(m K).", "By the fitted force constants, the lowest optical mode at Γ is 97 cm⁻¹, moving the atoms mostly along c, with 64% of its kinetic energy on O (60% on O1) and 36% on Mn; and the lowest mode of the waves that double the cell, at q = (0, 0, 1/2), is 69 cm⁻¹, moving the atoms mostly along b, with 51% of its kinetic energy on O (28% on O2 and 24% on O1) and 45% on Mn. A mode can be low because its atoms are heavy, so these shares needn't show which atom is held most loosely.", "At 300 K its phonons are strongly damped. Heat then also shifts their frequencies, which is left out, and can change the value by a third or more.", "The widths and the four-phonon share may be too high, and the conductivity too low, since the crystal has stiff bonds, with phonons up to 1041 cm⁻¹, and where such bonds swing, as in a molecular ion, this method can overstate four-phonon scattering.", "A separate calculation of its harmonic spectrum, by frozen waves, found no imaginary mode at its own wavevectors."]}, "run_times": {"this_property": ["Drawing of randomly displaced supercells: 1 s on 4 vCPUs (AMD EPYC).", "r²SCAN single point, 78 runs: from 5 s (60 atoms, 8 k-points) to 20 s (60 atoms, 20 k-points) on 16 vCPUs (AMD EPYC), summing to 13 min.", "r²SCAN single point, 44 runs: from 12 s (36 atoms, 2×2×2 k-mesh) to 23 s (48 atoms, 2×2×2 k-mesh) on 4 vCPUs (AMD EPYC), summing to 14 min.", "r²SCAN DFPT permittivity and Born charges with their ground state (12 atoms, 128 k-points, further k-points of its own for the field's response): 10 s on 16 vCPUs (AMD EPYC).", "phono3py and FourPhonon, phonon Boltzmann transport with three-phonon scattering and randomly sampled four-phonon processes, after a fit of force constants to given forces (12 atoms, 630 three-phonon q-points): 4.0 min on 16 vCPUs (AMD EPYC).", "Together these used 5.6 vCPU-hours."]}}